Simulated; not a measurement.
{"material": "amorphous Zr₀.₇Si₀.₃O₂ on SiGe", "family": "amorphous insulators on silicon, germanium and other cubic channels", "design": {"channel": "SiGe", "host": "Zr", "guest": "Si", "share": 0.3, "nitrogen": 0}, "what": "one periodic stack of amorphous Zr₀.₇Si₀.₃O₂ and SiGe(001), with two interfaces", "formula": "Zr28Ge44O96Si56", "method": "A stack is periodic, with two abrupt interfaces on SiGe(001), and has no native oxide, interlayer, hydrogen or fixed charge. The insulator has just enough extra anions to take the electrons of the faces' cut bonds. The channel is an unstrained, ordered cell of eight atoms, and not a random alloy. The insulator was melted and quenched between the faces by the learned potential PET-MAD, with every mass set to 25 u, under restraints that keep the channel whole, its back bonds free of anions, the anions apart and the film unpolarised. Then r²SCAN relaxed it for up to about eight steps at one k-point, with the channel's inner planes held, and lined up the two sides by the potentials at their atoms. The insulator's edges are medians over 6 cells of the glass alone, which PET-MAD quenched and r²SCAN relaxed. They are from PBE0 with 1/ε∞ of exact exchange, in one snapshot of PET-MAD's zero-point and 300 K vibrations. The channel's edges are HSE06's at r²SCAN's lattice, with the valence edge raised as spin–orbit coupling raises r²SCAN's. The code is our DFT code, but for the channel's lattice and spin–orbit shift and the glass's ε∞, which are VASP's.", "check_against_measurements": {"summary": "This method failed its check, against internal photoemission from one group on 12 channels and photoemission from seven groups on silicon. Between channels, a change in the insulator's conduction edge over the channel's valence edge was 0.68 eV off (root mean square), where 0.5 was allowed and predicting no change gives 0.70. A change of insulator was 0.69 eV off for electrons, against 0.64, and 0.87 for holes, against 0.92. Without silica, both were about twice as far off as predicting no change. Against internal photoemission, the conduction edges of insulators other than silica lay 0.5 eV too low on silicon, on average, and 0.5 eV too high on germanium. Barriers for holes were 0.7 eV too high on average, and Al₂O₃'s and HfO₂'s on silicon 0.9 to 2.3 eV too high. Nine of the alloy channels weren't compared, SiGe among them. The channel's gap, which the barrier for electrons subtracts, is unchecked, as are the density, the permittivity and the bonds.", "properties": {}}, "caveats": ["The potential feels no long-range field, and it sets where the ions near the interface end up, and so the interface's dipole. Melting eight pairs again in r²SCAN moved their mean barriers by up to 0.7 eV, and the standard errors leave that out.", "A stack has a gap if r²SCAN gives it over 0.3 eV at its one k-point. The others are averaged in, and the mean is unsound if they are the majority.", "By our own rule, a cell is partly crystallised if its cations' strongest Bragg peak is over half a perfect crystal's. Glassy ones have 0.15 to 0.4 of it, and some lie between.", "The hybrid's gaps of these glasses can miss those of real films by about 2 eV either way. Silica's is 9.9 eV against a measured 8.9 (Afanas'ev and Stesmans, 2000)."], "this_stack": {"electron_barrier_ev": 1.463, "hole_barrier_ev": 3.88, "r2scan_gap_at_one_k_point_ev": 0.79}, "mean_of_all_stacks": {"electron_barrier_ev": 1.697, "hole_barrier_ev": 3.646, "percent_with_a_gap": 90.0}, "partly_crystallised": false, "strongest_bragg_peak_of_the_cations": 0.193, "mean_atom_of_the_channel_faces": {"bonds_to_insulator_anions": 2.062, "bonds_to_insulator_cations": 0.0, "bonds_along_the_face": 0.0, "share_with_under_four_bonds": 0.0}, "largest_force_left_ev_angstrom": 0.12, "quench_ps": 13.8, "structure_from_learned_potential": {"lattice_angstrom": [[11.106, 0.0, 0.0], [0.0, 11.106, 0.0], [0.0, 0.0, 31.104]], "sites_fractional": [["Si", 0.0197, 0.9892, 0.453], ["Ge", 0.2259, 0.2085, 0.4364], ["Si", 0.9923, 0.4699, 0.4482], ["Ge", 0.2645, 0.7548, 0.4527], ["Si", 0.4818, 0.9588, 0.4555], ["Ge", 0.7791, 0.2694, 0.4443], ["Si", 0.505, 0.4981, 0.4518], ["Ge", 0.7735, 0.754, 0.4524], ["Si", 0.1181, 0.3661, 0.3992], ["Ge", 0.3915, 0.1037, 0.403], ["Si", 0.123, 0.8641, 0.4043], ["Ge", 0.377, 0.6141, 0.4047], ["Si", 0.6221, 0.3747, 0.4042], ["Ge", 0.8858, 0.1089, 0.4052], ["Si", 0.6199, 0.8628, 0.4074], ["Ge", 0.8853, 0.6142, 0.4045], ["Si", 0.996, 0.2417, 0.3568], ["Ge", 0.2468, 0.9931, 0.3583], ["Si", 0.0018, 0.745, 0.3586], ["Ge", 0.2443, 0.4985, 0.3581], ["Si", 0.5029, 0.2463, 0.3592], ["Ge", 0.7417, 0.9965, 0.3608], ["Si", 0.501, 0.7437, 0.3595], ["Ge", 0.7454, 0.5012, 0.3587], ["Si", 0.1223, 0.125, 0.3124], ["Ge", 0.3778, 0.375, 0.3124], ["Si", 0.1223, 0.625, 0.3124], ["Ge", 0.3778, 0.875, 0.3124], ["Si", 0.6223, 0.125, 0.3124], ["Ge", 0.8778, 0.375, 0.3124], ["Si", 0.6223, 0.625, 0.3124], ["Ge", 0.8778, 0.875, 0.3124], ["Si", 0.0027, 0.0, 0.2678], ["Ge", 0.2472, 0.25, 0.2678], ["Si", 0.0027, 0.5, 0.2678], ["Ge", 0.2472, 0.75, 0.2678], ["Si", 0.5027, 0.0, 0.2678], ["Ge", 0.7472, 0.25, 0.2678], ["Si", 0.5027, 0.5, 0.2678], ["Ge", 0.7472, 0.75, 0.2678], ["Si", 0.1223, 0.375, 0.2232], ["Ge", 0.3778, 0.125, 0.2232], ["Si", 0.1223, 0.875, 0.2232], ["Ge", 0.3778, 0.625, 0.2232], ["Si", 0.6223, 0.375, 0.2232], ["Ge", 0.8778, 0.125, 0.2232], ["Si", 0.6223, 0.875, 0.2232], ["Ge", 0.8778, 0.625, 0.2232], ["Si", 0.0027, 0.25, 0.1785], ["Ge", 0.2472, 0.0, 0.1785], ["Si", 0.0027, 0.75, 0.1785], ["Ge", 0.2472, 0.5, 0.1785], ["Si", 0.5027, 0.25, 0.1785], ["Ge", 0.7472, 0.0, 0.1785], ["Si", 0.5027, 0.75, 0.1785], ["Ge", 0.7472, 0.5, 0.1785], ["Si", 0.1223, 0.125, 0.1339], ["Ge", 0.3778, 0.375, 0.1339], ["Si", 0.1223, 0.625, 0.1339], ["Ge", 0.3778, 0.875, 0.1339], ["Si", 0.6223, 0.125, 0.1339], ["Ge", 0.8778, 0.375, 0.1339], ["Si", 0.6223, 0.625, 0.1339], ["Ge", 0.8778, 0.875, 0.1339], ["Si", 0.9989, 0.005, 0.0927], ["Ge", 0.2429, 0.2548, 0.0899], ["Si", 0.0061, 0.4995, 0.0891], ["Ge", 0.2433, 0.7498, 0.09], ["Si", 0.5049, 0.0031, 0.089], ["Ge", 0.7477, 0.2511, 0.0868], ["Si", 0.5059, 0.5048, 0.0876], ["Ge", 0.739, 0.7566, 0.0885], ["Si", 0.1207, 0.3738, 0.0419], ["Ge", 0.3856, 0.1398, 0.0487], ["Si", 0.1137, 0.8815, 0.0499], ["Ge", 0.3803, 0.6377, 0.045], ["Si", 0.6297, 0.3831, 0.0411], ["Ge", 0.8877, 0.1255, 0.0451], ["Si", 0.6133, 0.881, 0.04], ["Ge", 0.891, 0.6423, 0.0509], ["Si", 0.034, 0.2162, 0.9984], ["Ge", 0.2465, 0.0101, 0.0128], ["Si", 0.9809, 0.7845, 0.0028], ["Ge", 0.27, 0.4919, 0.0029], ["Si", 0.4792, 0.2805, 0.0014], ["Ge", 0.7729, 0.988, 0.0003], ["Si", 0.4498, 0.7952, 0.9979], ["Ge", 0.7715, 0.525, 0.0045], ["O", 0.1545, 0.682, 0.8583], ["O", 0.039, 0.9614, 0.5051], ["O", 0.8867, 0.4925, 0.9645], ["O", 0.6234, 0.5473, 0.9088], ["Zr", 0.5864, 0.2736, 0.7603], ["Si", 0.5217, 0.1787, 0.9087], ["Si", 0.351, 0.7077, 0.7463], ["Zr", 0.3089, 0.3454, 0.5352], ["O", 0.9381, 0.8658, 0.835], ["O", 0.2208, 0.0144, 0.6011], ["O", 0.4416, 0.4371, 0.4949], ["Zr", 0.8526, 0.4853, 0.7646], ["O", 0.2383, 0.6774, 0.715], ["O", 0.7167, 0.5625, 0.7275], ["O", 0.1942, 0.0116, 0.8008], ["O", 0.0608, 0.5299, 0.4882], ["Zr", 0.4887, 0.5983, 0.5368], ["Zr", 0.532, 0.8929, 0.8708], ["O", 0.5461, 0.9997, 0.4993], ["O", 0.0454, 0.446, 0.9021], ["O", 0.1716, 0.9252, 0.8735], ["O", 0.636, 0.835, 0.769], ["O", 0.0764, 0.8873, 0.665], ["O", 0.7796, 0.7227, 0.5127], ["O", 0.4082, 0.7464, 0.8673], ["Zr", 0.223, 0.5623, 0.6578], ["O", 0.1377, 0.1173, 0.9859], ["O", 0.9528, 0.2679, 0.9565], ["O", 0.027, 0.1996, 0.8798], ["O", 0.2462, 0.3253, 0.8351], ["Si", 0.8993, 0.0052, 0.7257], ["O", 0.2797, 0.2429, 0.4875], ["O", 0.5729, 0.9416, 0.696], ["O", 0.0415, 0.9976, 0.7408], ["O", 0.936, 0.6894, 0.8904], ["O", 0.4207, 0.2694, 0.8886], ["O", 0.4214, 0.8259, 0.6454], ["O", 0.6501, 0.1639, 0.5818], ["O", 0.05, 0.1787, 0.7979], ["O", 0.1115, 0.1072, 0.4509], ["O", 0.8815, 0.3256, 0.6509], ["O", 0.6233, 0.1006, 0.793], ["Si", 0.6181, 0.668, 0.9365], ["O", 0.7306, 0.2274, 0.4959], ["O", 0.8393, 0.1208, 0.8397], ["O", 0.6278, 0.7243, 0.6741], ["O", 0.0437, 0.6517, 0.6779], ["Zr", 0.6113, 0.0005, 0.5607], ["O", 0.5593, 0.6009, 0.825], ["O", 0.921, 0.3452, 0.7332], ["O", 0.334, 0.6638, 0.7975], ["O", 0.3269, 0.5251, 0.5592], ["O", 0.8632, 0.3962, 0.5659], ["Zr", 0.1449, 0.5788, 0.5435], ["O", 0.9298, 0.9972, 0.9048], ["O", 0.6706, 0.7827, 0.908], ["O", 0.4357, 0.9387, 0.8209], ["Zr", 0.3345, 0.8401, 0.591], ["O", 0.4582, 0.7662, 0.5562], ["O", 0.4913, 0.3769, 0.7136], ["O", 0.9558, 0.163, 0.5827], ["O", 0.1199, 0.7793, 0.784], ["O", 0.4913, 0.0347, 0.9047], ["Zr", 0.8252, 0.1643, 0.9037], ["O", 0.8213, 0.0137, 0.7686], ["O", 0.871, 0.864, 0.9808], ["O", 0.7148, 0.2571, 0.7146], ["Zr", 0.0199, 0.3372, 0.606], ["Si", 0.8516, 0.2655, 0.6963], ["Si", 0.1315, 0.0966, 0.765], ["O", 0.9655, 0.9014, 0.5931], ["Si", 0.3402, 0.1066, 0.6055], ["O", 0.3593, 0.8528, 0.7505], ["O", 0.8848, 0.8725, 0.4618], ["O", 0.8424, 0.6516, 0.6152], ["Zr", 0.7978, 0.2125, 0.5532], ["O", 0.3673, 0.1363, 0.6553], ["O", 0.4552, 0.151, 0.7418], ["Zr", 0.905, 0.8692, 0.5301], ["O", 0.1381, 0.3804, 0.5509], ["O", 0.2093, 0.1756, 0.7338], ["O", 0.2309, 0.5501, 0.9528], ["O", 0.7244, 0.3824, 0.7956], ["O", 0.3467, 0.8959, 0.9874], ["O", 0.5711, 0.6099, 0.4773], ["O", 0.8952, 0.1173, 0.6922], ["O", 0.4068, 0.5651, 0.6499], ["Zr", 0.8454, 0.8453, 0.8908], ["Si", 0.4218, 0.6222, 0.8384], ["O", 0.8268, 0.3597, 0.8944], ["O", 0.7481, 0.0685, 0.9527], ["Zr", 0.6839, 0.4899, 0.8489], ["Si", 0.9288, 0.397, 0.9288], ["Zr", 0.5063, 0.971, 0.7551], ["O", 0.0899, 0.5178, 0.6125], ["O", 0.1113, 0.2114, 0.64], ["Zr", 0.1059, 0.623, 0.9159], ["O", 0.3793, 0.3795, 0.9893], ["Si", 0.746, 0.0421, 0.8119], ["Si", 0.5646, 0.8508, 0.6549], ["O", 0.4904, 0.7302, 0.9529], ["O", 0.431, 0.0096, 0.584], ["Zr", 0.7361, 0.7487, 0.7293], ["O", 0.062, 0.7292, 0.9654], ["O", 0.788, 0.0049, 0.5418], ["O", 0.8851, 0.3815, 0.4649], ["O", 0.3689, 0.8725, 0.4678], ["Zr", 0.0631, 0.7825, 0.7196], ["O", 0.6364, 0.8951, 0.6131], ["O", 0.8095, 0.5911, 0.8262], ["O", 0.3745, 0.5007, 0.8621], ["Zr", 0.3377, 0.2555, 0.6998], ["Zr", 0.2572, 0.8452, 0.8253], ["Zr", 0.0418, 0.0317, 0.851], ["O", 0.6518, 0.2045, 0.8883], ["Zr", 0.5419, 0.5451, 0.6879], ["Zr", 0.992, 0.6843, 0.822], ["O", 0.2421, 0.406, 0.6847], ["Zr", 0.0074, 0.7351, 0.6189], ["O", 0.2365, 0.7018, 0.5061], ["O", 0.9141, 0.681, 0.757], ["O", 0.3462, 0.2328, 0.5813], ["Zr", 0.0519, 0.0471, 0.6247], ["O", 0.4881, 0.3441, 0.8124], ["O", 0.6317, 0.5493, 0.5691], ["O", 0.5257, 0.2074, 0.9603], ["Si", 0.3846, 0.3569, 0.8484], ["O", 0.9903, 0.6875, 0.553], ["O", 0.1972, 0.7206, 0.6035], ["O", 0.0082, 0.4831, 0.808], ["O", 0.8719, 0.8697, 0.7079], ["O", 0.7053, 0.9369, 0.8479], ["O", 0.6893, 0.647, 0.9814], ["Zr", 0.0726, 0.33, 0.8373], ["O", 0.4707, 0.6365, 0.7337], ["Zr", 0.8081, 0.5767, 0.5609]]}, "structure_after_r2scan": {"lattice_angstrom": [[11.106, 0.0, 0.0], [0.0, 11.106, 0.0], [0.0, 0.0, 31.104]], "sites_fractional": [["Si", 0.0178, 0.9942, 0.4481], ["Ge", 0.2276, 0.2126, 0.4332], ["Si", 0.9956, 0.4726, 0.4444], ["Ge", 0.2634, 0.7579, 0.449], ["Si", 0.4821, 0.9611, 0.4519], ["Ge", 0.7807, 0.2735, 0.4418], ["Si", 0.505, 0.5006, 0.448], ["Ge", 0.774, 0.7562, 0.4488], ["Si", 0.1201, 0.3663, 0.397], ["Ge", 0.3937, 0.1086, 0.402], ["Si", 0.1232, 0.8655, 0.4026], ["Ge", 0.3742, 0.6141, 0.403], ["Si", 0.6243, 0.3758, 0.4029], ["Ge", 0.8819, 0.1122, 0.4037], ["Si", 0.6197, 0.8616, 0.4061], ["Ge", 0.8869, 0.6177, 0.4029], ["Si", 0.9956, 0.2418, 0.3557], ["Ge", 0.2485, 0.9944, 0.3576], ["Si", 0.0025, 0.7473, 0.3571], ["Ge", 0.2438, 0.4983, 0.3562], ["Si", 0.5039, 0.2482, 0.358], ["Ge", 0.7409, 0.9956, 0.3596], ["Si", 0.5001, 0.7434, 0.3584], ["Ge", 0.7475, 0.5024, 0.3576], ["Si", 0.1223, 0.125, 0.3124], ["Ge", 0.3778, 0.375, 0.3124], ["Si", 0.1223, 0.625, 0.3124], ["Ge", 0.3778, 0.875, 0.3124], ["Si", 0.6223, 0.125, 0.3124], ["Ge", 0.8778, 0.375, 0.3124], ["Si", 0.6223, 0.625, 0.3124], ["Ge", 0.8778, 0.875, 0.3124], ["Si", 0.0027, 0.0, 0.2678], ["Ge", 0.2472, 0.25, 0.2678], ["Si", 0.0027, 0.5, 0.2678], ["Ge", 0.2472, 0.75, 0.2678], ["Si", 0.5027, 0.0, 0.2678], ["Ge", 0.7472, 0.25, 0.2678], ["Si", 0.5027, 0.5, 0.2678], ["Ge", 0.7472, 0.75, 0.2678], ["Si", 0.1223, 0.375, 0.2232], ["Ge", 0.3778, 0.125, 0.2232], ["Si", 0.1223, 0.875, 0.2232], ["Ge", 0.3778, 0.625, 0.2232], ["Si", 0.6223, 0.375, 0.2232], ["Ge", 0.8778, 0.125, 0.2232], ["Si", 0.6223, 0.875, 0.2232], ["Ge", 0.8778, 0.625, 0.2232], ["Si", 0.0027, 0.25, 0.1785], ["Ge", 0.2472, 0.0, 0.1785], ["Si", 0.0027, 0.75, 0.1785], ["Ge", 0.2472, 0.5, 0.1785], ["Si", 0.5027, 0.25, 0.1785], ["Ge", 0.7472, 0.0, 0.1785], ["Si", 0.5027, 0.75, 0.1785], ["Ge", 0.7472, 0.5, 0.1785], ["Si", 0.1223, 0.125, 0.1339], ["Ge", 0.3778, 0.375, 0.1339], ["Si", 0.1223, 0.625, 0.1339], ["Ge", 0.3778, 0.875, 0.1339], ["Si", 0.6223, 0.125, 0.1339], ["Ge", 0.8778, 0.375, 0.1339], ["Si", 0.6223, 0.625, 0.1339], ["Ge", 0.8778, 0.875, 0.1339], ["Si", 0.9975, 0.0057, 0.0918], ["Ge", 0.2434, 0.253, 0.0894], ["Si", 0.0054, 0.4996, 0.0886], ["Ge", 0.242, 0.7503, 0.0894], ["Si", 0.504, 0.0033, 0.0882], ["Ge", 0.7474, 0.2513, 0.0863], ["Si", 0.5045, 0.5065, 0.0868], ["Ge", 0.7393, 0.7556, 0.088], ["Si", 0.1187, 0.3701, 0.0408], ["Ge", 0.3852, 0.1393, 0.0462], ["Si", 0.112, 0.882, 0.0483], ["Ge", 0.3745, 0.6349, 0.0427], ["Si", 0.6283, 0.3828, 0.0397], ["Ge", 0.8836, 0.123, 0.0424], ["Si", 0.6098, 0.8768, 0.0388], ["Ge", 0.8907, 0.6421, 0.0485], ["Si", 0.0337, 0.212, 0.9966], ["Ge", 0.2454, 0.0087, 0.0103], ["Si", 0.9793, 0.7864, 0.0003], ["Ge", 0.2655, 0.4859, 0.0007], ["Si", 0.4771, 0.2836, 0.9993], ["Ge", 0.7663, 0.9823, 0.998], ["Si", 0.4463, 0.7924, 0.9961], ["Ge", 0.7721, 0.5235, 0.0021], ["O", 0.1417, 0.6791, 0.8572], ["O", 0.0324, 0.9711, 0.5007], ["O", 0.8902, 0.4922, 0.9615], ["O", 0.6119, 0.5477, 0.9036], ["Zr", 0.5862, 0.2782, 0.7583], ["Si", 0.5119, 0.1793, 0.907], ["Si", 0.3415, 0.7123, 0.7459], ["Zr", 0.3075, 0.3504, 0.5326], ["O", 0.9262, 0.8666, 0.8359], ["O", 0.2164, 0.0165, 0.6009], ["O", 0.4425, 0.4402, 0.4912], ["Zr", 0.8505, 0.4869, 0.7627], ["O", 0.2293, 0.6823, 0.7144], ["O", 0.7105, 0.5658, 0.7258], ["O", 0.1883, 0.0163, 0.7995], ["O", 0.0666, 0.5332, 0.4839], ["Zr", 0.4875, 0.6061, 0.5322], ["Zr", 0.5242, 0.8967, 0.8711], ["O", 0.5441, 0.0015, 0.4965], ["O", 0.0353, 0.4424, 0.897], ["O", 0.1624, 0.9255, 0.8719], ["O", 0.6289, 0.8448, 0.7666], ["O", 0.0646, 0.8886, 0.6632], ["O", 0.7815, 0.7245, 0.5087], ["O", 0.3967, 0.7517, 0.8657], ["Zr", 0.2157, 0.5625, 0.6585], ["O", 0.1373, 0.1156, 0.9819], ["O", 0.9517, 0.2622, 0.9539], ["O", 0.0348, 0.2035, 0.8761], ["O", 0.2507, 0.3313, 0.8274], ["Si", 0.8924, 0.0074, 0.7251], ["O", 0.2751, 0.2498, 0.4851], ["O", 0.5525, 0.9506, 0.6943], ["O", 0.0348, 0.998, 0.7394], ["O", 0.9239, 0.6901, 0.8895], ["O", 0.4117, 0.2699, 0.886], ["O", 0.415, 0.8236, 0.6429], ["O", 0.6418, 0.1661, 0.578], ["O", 0.0435, 0.1857, 0.7939], ["O", 0.1117, 0.1109, 0.4453], ["O", 0.873, 0.3192, 0.646], ["O", 0.62, 0.1057, 0.7905], ["Si", 0.6132, 0.6658, 0.9333], ["O", 0.736, 0.2309, 0.494], ["O", 0.8351, 0.1257, 0.8386], ["O", 0.6216, 0.732, 0.6743], ["O", 0.0385, 0.6547, 0.6758], ["Zr", 0.6053, 0.0011, 0.5586], ["O", 0.548, 0.6123, 0.8208], ["O", 0.914, 0.3506, 0.7277], ["O", 0.3219, 0.6658, 0.7964], ["O", 0.3265, 0.5321, 0.5542], ["O", 0.862, 0.4004, 0.5629], ["Zr", 0.1445, 0.5856, 0.5403], ["O", 0.9267, 0.0055, 0.9032], ["O", 0.6638, 0.7815, 0.9046], ["O", 0.4309, 0.9427, 0.8201], ["Zr", 0.3296, 0.8422, 0.5889], ["O", 0.4535, 0.7733, 0.5523], ["O", 0.4876, 0.3814, 0.7135], ["O", 0.9547, 0.1642, 0.5796], ["O", 0.11, 0.7837, 0.7836], ["O", 0.4742, 0.0369, 0.904], ["Zr", 0.8109, 0.1618, 0.9029], ["O", 0.8171, 0.0169, 0.7684], ["O", 0.8677, 0.8605, 0.9756], ["O", 0.7075, 0.2556, 0.711], ["Zr", 0.018, 0.3403, 0.6027], ["Si", 0.8447, 0.2658, 0.6928], ["Si", 0.1247, 0.0985, 0.7633], ["O", 0.9699, 0.9053, 0.5885], ["Si", 0.3352, 0.11, 0.6038], ["O", 0.35, 0.8572, 0.7502], ["O", 0.8821, 0.8768, 0.458], ["O", 0.8405, 0.6576, 0.6125], ["Zr", 0.7941, 0.2137, 0.5521], ["O", 0.3662, 0.1445, 0.6529], ["O", 0.4482, 0.1589, 0.742], ["Zr", 0.9031, 0.8745, 0.5263], ["O", 0.1362, 0.3869, 0.5483], ["O", 0.2024, 0.1687, 0.7292], ["O", 0.2177, 0.5412, 0.9506], ["O", 0.7232, 0.3808, 0.7915], ["O", 0.3441, 0.8928, 0.984], ["O", 0.5691, 0.6158, 0.4726], ["O", 0.8901, 0.1179, 0.6906], ["O", 0.3998, 0.5637, 0.649], ["Zr", 0.8403, 0.8489, 0.8942], ["Si", 0.4118, 0.6279, 0.8372], ["O", 0.8167, 0.3511, 0.8954], ["O", 0.7347, 0.0488, 0.9475], ["Zr", 0.664, 0.4908, 0.8433], ["Si", 0.9248, 0.391, 0.9267], ["Zr", 0.4973, 0.9766, 0.7551], ["O", 0.0903, 0.5162, 0.6121], ["O", 0.1092, 0.2153, 0.6364], ["Zr", 0.0941, 0.6191, 0.9152], ["O", 0.3771, 0.379, 0.9837], ["Si", 0.7398, 0.0461, 0.8116], ["Si", 0.5557, 0.8559, 0.6544], ["O", 0.4868, 0.7272, 0.9506], ["O", 0.425, 0.0121, 0.5817], ["Zr", 0.7301, 0.751, 0.7294], ["O", 0.061, 0.7355, 0.962], ["O", 0.7824, 0.0056, 0.5396], ["O", 0.8857, 0.387, 0.4607], ["O", 0.3667, 0.8768, 0.4623], ["Zr", 0.0534, 0.7832, 0.719], ["O", 0.6287, 0.8996, 0.6126], ["O", 0.7978, 0.5892, 0.8227], ["O", 0.3684, 0.5056, 0.8611], ["Zr", 0.3332, 0.2572, 0.6994], ["Zr", 0.2489, 0.849, 0.8245], ["Zr", 0.0356, 0.0375, 0.8501], ["O", 0.64, 0.1958, 0.8838], ["Zr", 0.5347, 0.5493, 0.6877], ["Zr", 0.9806, 0.6891, 0.8223], ["O", 0.2359, 0.4081, 0.6859], ["Zr", 0.0045, 0.7408, 0.6169], ["O", 0.2318, 0.7096, 0.5028], ["O", 0.9085, 0.684, 0.7551], ["O", 0.3388, 0.2331, 0.5778], ["Zr", 0.0461, 0.0502, 0.6235], ["O", 0.4997, 0.3607, 0.8146], ["O", 0.6309, 0.5574, 0.5639], ["O", 0.5279, 0.2139, 0.9575], ["Si", 0.3835, 0.3628, 0.8468], ["O", 0.9875, 0.6879, 0.5505], ["O", 0.1917, 0.7231, 0.5999], ["O", 0.002, 0.4837, 0.8046], ["O", 0.8618, 0.8731, 0.7068], ["O", 0.6959, 0.9445, 0.8478], ["O", 0.6915, 0.6419, 0.9759], ["Zr", 0.0755, 0.335, 0.8345], ["O", 0.4612, 0.6431, 0.7322], ["Zr", 0.8085, 0.5805, 0.5581]]}, "definitions": "The barrier for holes is the channel's valence edge less the insulator's, and that for electrons is the insulator's conduction edge less the channel's. By our own rule, the glass's valence edge passes over one filled level for every 20 anions, which in oxides usually puts it 0.2 to 0.7 eV under the highest, and with nitrogen can put it further. Its conduction edge passes over up to as many empty levels that are spread over fewer than ten atoms.", "run_times": ["r²SCAN and HSE06 on the channel's crystal in our DFT code (8 atoms): 40 s on 16 vCPUs (AMD EPYC).", "melt, quench and vibrations of the glass with PET-MAD, 6 runs (102 atoms): 1,764 to 1,959 s each on 4 vCPUs (AMD EPYC).", "r²SCAN relaxation of the glass in our DFT code, 6 runs (102 atoms): 129 to 312 s each on 16 vCPUs (AMD EPYC, Intel Xeon).", "levels of the glass in our DFT code, once with HSE06 and twice with dielectric-dependent PBE0, 6 runs (102 atoms): 191 to 314 s each on 16 vCPUs (AMD EPYC, Intel Xeon).", "melt and quench of the insulator on the channel with PET-MAD, 10 runs (224 atoms): 493 to 1,827 s each on 16 vCPUs (AMD EPYC, Intel Xeon).", "r²SCAN relaxation of the stack in our DFT code, 10 runs (224 atoms): 147 to 304 s each on 16 vCPUs (AMD EPYC, Intel Xeon)."]}